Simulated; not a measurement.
{"formula": "Cu2CdSiS4", "space_group": "Pmn2_1", "property": "point defect", "of": {"defect": "interstitial H"}, "method": {"name": "HSE06 supercell at one k-point, with the atoms held where r²SCAN left them after a search in PBEsol, and corrected for its size", "program": "VASP 6.6.1, with our DFT code for the band gap and the permittivities, and pydefect 0.10.1 for the correction", "known_error": "Hydrogen's levels were 0.09 eV from measured ones on average in eight semiconductors."}, "notes": ["Charges from +1 to −1 were calculated, in a supercell of 64 atoms whose images lie 11.8 Å apart. There, at one mean-value k-point, away from Γ, VASP relaxed twelve defect structures with PBEsol, and then, with r²SCAN, the best at each charge that the defect held. A relaxation stops, often at its first step in the second functional, once it is predicted to gain under 4 meV more in the first or 8 meV in the second, and that gain is counted. One that runs out of steps may have up to 50 meV left. The size correction (after Kumagai and Oba) uses a static permittivity of 8.5 to 9.7 by axis.", "Only its likeliest places were calculated, so a lower one may have been missed. Only the nearest neighbours are listed, so longer bonds may be left out.", "The remaining notes are on the crystal's structure and ground state.", "r²SCAN puts Cu's and Ag's filled d levels too high, so such a compound's gap is typically 0.6 to 1.1 eV too narrow, and can close."], "structure": {"cell": {"a": 7.611, "b": 6.44, "c": 6.239}, "sites": [["Cu", "4b", 0.2484, 0.1752, 0], ["Cd", "2a", 0, 0.3468, 0.4969], ["Si", "2a", 0, 0.6809, 0.9934], ["S", "2a", 0, 0.359, 0.9042], ["S", "2a", 0, 0.7086, 0.3361], ["S", "4b", 0.2238, 0.8405, 0.8653]], "relaxed_in": "r²SCAN", "starting_structure": "a calculated one from the Materials Project"}, "values": {"host_band_gap_eV": 2.33, "stable_charges": [1, -1], "transition_levels": [{"charges": "+1/-1", "above_valence_band_eV": 1.25, "below_conduction_band_eV": 1.09}]}, "ground_state": {"method": "r²SCAN", "program": "our DFT code", "energy_above_hull_meV_per_atom": 0, "magnetic_order": "none"}, "notes_on_the_results": {"notes": ["VASP then ran HSE06 on three of the defect's structures and on the perfect cell, with the atoms held. Those are the states that were stable in r²SCAN or might become so, and the hybrid hasn't tested any other charge. The valence-band top is the perfect cell's highest level, moved by r²SCAN's step from its k-point to the true top, and the gap of 2.3 eV is HSE06's by our DFT code.", "As the Fermi level rises through the gap, the defect's charge goes from +1 to −1. (+1/−1) lies 1.25 eV above the valence-band top and 1.09 eV below the conduction-band bottom. It takes more than one electron at once (negative U), and there the charge 0 lies 0.84 eV higher.", "Counting from the valence-band top, the study from r²SCAN's energies, in the same gap, has (+1/−1) at 1.23 eV.", "At a charge of +1, it has 1 S at 1.39 Å, and one Cu atom has moved 0.7 Å away from it. At a charge of −1, it has 1 Si at 1.50 Å."]}, "run_times": {"this_property": ["Our DFT code, r²SCAN single point (16 atoms, 36 k-points): 34 s on 4 vCPUs (Intel Xeon).", "Our DFT code, HSE06 single point with band energies (16 atoms, 54 k-points, bands at 1 k-point): 2.4 min on 16 vCPUs (Intel Xeon).", "Our DFT code, r²SCAN single point with band energies (16 atoms, 64 k-points, bands at 4 k-points): 17 s on 4 vCPUs (AMD EPYC).", "Our DFT code, r²SCAN DFPT Γ-point phonons, permittivity and Born charges with their ground state (16 atoms, 72 k-points, 72-point k-mesh for the density and further k-points of its own for the field's response): 86 s on 16 vCPUs (AMD EPYC).", "pydefect, finite-size charge corrections, 18 runs: 2 to 3 s each on 4 vCPUs (AMD EPYC), summing to 47 s.", "Its runs, timed or not, include those on the perfect crystal, and the semilocal search for the defect's structures."]}}